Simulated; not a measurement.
{"formula": "Sr2NiPuO6", "space_group": "P2_1/c", "property": "relaxed structure and formation energy", "method": {"name": "r²SCAN+U (U = 2.4 eV on Ni and 1 eV on Pu)", "program": "dft", "known_error": "On 18 oxides and halides of Np and Pu in our tests, each left out of the fit of its elements' energies, it missed measured formation enthalpies by 0.04 eV per atom on average, but, partly against estimated enthalpies, it put some halides 0.05 to 0.27 too low."}, "notes": ["A learned potential took the relaxation's first steps, and DFT finished it. No distortion of lower symmetry was looked for, except any that an order of spins or orbitals brings, so the crystal may be unstable against one.", "The values with spin–orbit coupling rest on a further run, with no atom moved and the spins started along c. All the others leave it out.", "The hull is built from a list of measured and predicted phases of these elements, in the same method. Most of those were relaxed by a learned potential and then loosely by DFT, which in a few left the potential's cell as it was.", "The energies of the metals with a U, and of O₂, F₂ and Cl₂, each have a shift that is fitted to measured formation enthalpies.", "The density takes Pu's mass number as 244.", "A label such as O1 counts that element's sites, in the structure's order.", "Through its 9 O, Sr shares faces with 1 Ni and 1 Pu, edges with 6 Sr, 3 Ni and 3 Pu, and corners with 6 Sr. Through its 6 O, Ni shares faces with 2 Sr, edges with 6 Sr, and corners with 6 Pu. Through its 6 O, Pu shares faces with 2 Sr, edges with 6 Sr, and corners with 6 Ni.", "The formation energy is relative to fcc Sr (ferromagnetic in r²SCAN, unlike the real metal; the moments lower that metal by about 8 meV per Sr atom), Ni's fitted energy, Pu's fitted energy and O₂'s fitted energy.", "Our list of phases has no other structure of this formula, so none was compared.", "The moments on plutonium are the spins alone, without the orbital moment, which opposes the spin and is usually as large or larger. The real moments on plutonium, and their order, may be quite different, or they may vanish.", "Plutonium has no stable isotope, so this crystal is radioactive.", "The formation energy isn't corrected for spin–orbit coupling.", "In our tests on oxides, the gap in r²SCAN with a U missed measured ones by 0.5 eV on average, and was about as often too wide as too narrow.", "r²SCAN+U can choose the wrong magnetic order, or give one to a crystal that really has none."], "caution": "Some of these results are doubtful; see the notes after them.", "values": {"formation_energy_eV_per_atom": -2.69, "energy_above_hull_meV_per_atom": 11, "band_gap_eV": 0.98, "gap_is_direct": true, "least_direct_gap_eV": 0.98, "density_g_per_cm3": 7.15, "volume_Å3_per_atom": 13.32, "magnetic_order": "ferromagnetic", "kind_of_order_is_decided_in_this_method": true, "net_moment_μB_per_formula_unit": 4.0, "band_gap_with_spin_orbit_eV": 0.93, "dimensions_of_bonding": 3, "is_polar": false, "nearest_neighbours_Å": {"Ni–O": 2.06, "Pu–O": 2.06, "Sr–O": 2.54}, "neighbours": {"Sr": "9 O at 2.54 to 3.11 Å [2 more O at 3.23 to 3.32 Å]", "Ni": "6 O at 2.06 Å [NiO₆ octahedron]", "Pu": "6 O (2 at 2.06 and 4 at 2.07 Å) [PuO₆ octahedron]", "O1": "1 Ni at 2.06 Å, 1 Pu at 2.07 Å and 3 Sr (1 at 2.55, 1 at 2.81 and 1 at 2.83 Å)", "O2": "1 Ni at 2.06 Å, 1 Pu at 2.07 Å and 3 Sr (1 at 2.58, 1 at 2.77 and 1 at 2.86 Å)", "O3": "1 Ni at 2.06 Å, 1 Pu at 2.06 Å and 3 Sr (1 at 2.54, 1 at 2.67 and 1 at 3.11 Å)"}, "shortest_distances_of_other_pairs_Å": {"Sr–Ni": 3.37, "Sr–Pu": 3.39}, "lowest_mixture_of_other_formulas": [{"formula": "Sr2PuO5", "space_group": "P2_1/c", "share_of_atoms": 0.8, "formation_energy_eV_per_atom": -3.068, "structure_is_by_analogy": true}, {"formula": "NiO", "space_group": "Fm-3m", "share_of_atoms": 0.2, "formation_energy_eV_per_atom": -1.234, "structure_is_from": "the Materials Project"}], "energy_above_that_mixture_meV_per_atom": 11}, "structure": {"cell": {"a": 5.752, "b": 5.721, "c": 9.951, "beta": 125.53}, "sites": [["Sr", "4e", 0.2446, 0.0268, 0.7486], ["Ni", "2a", 0, 0, 0], ["Pu", "2d", 0.5, 0, 0.5], ["O", "4e", 0.1848, 0.2181, 0.4677], ["O", "4e", 0.2466, 0.7182, 0.4664], ["O", "4e", 0.3145, 0.0116, 0.2497]], "relaxed_in": "r²SCAN+U (U = 2.4 eV on Ni and 1 eV on Pu)", "before_relaxation": {"source": "a calculated one from the Alexandria database", "space_group": "P2_1/c", "cell": {"a": 5.788, "b": 5.8, "c": 9.997, "beta": 125.22}, "sites": [["Sr", "4e", 0.2423, 0.0298, 0.7485], ["Ni", "2a", 0, 0, 0], ["Pu", "2d", 0.5, 0, 0.5], ["O", "4e", 0.1844, 0.2163, 0.4651], ["O", "4e", 0.2472, 0.7192, 0.4631], ["O", "4e", 0.3201, 0.0144, 0.2513]]}}, "notes_on_the_results": {"notes": ["Occupations of the d and f shells' natural orbitals, out of 1 for each spin, with U = 2.4 eV on Ni and 1 eV on Pu: Ni, majority 1.00 × 2, 0.99, 0.97 × 2 and minority 0.99 × 3, 0.16 × 2; Pu, majority 0.99 × 2, 0.52 × 2, 0.37, 0.20 × 2 and minority 0.24, 0.23 × 2, 0.14 × 2, 0.10, 0.00. These 5f orbitals are found without spin–orbit coupling, which would mix them, so the real states are combinations of them.", "The electrons with a U may settle in several states, and this is the lowest that a search found in this cell.", "The band gap is direct, at the zone-boundary point k = (0.5, 0, −1). Both edges of the gap belong to the majority spin. Here k is in the reciprocal axes of the conventional cell."]}, "run_times": {"relaxation_and_ground_state": ["The learned potential PET-OMat, first guess at the structure, which DFT may not use (20 atoms): 10 s on 4 vCPUs (Intel Xeon).", "r²SCAN+U single point, 11 runs (20 atoms): from 22 s (24 k-points, light settings) to 2.0 min (36 k-points, spin-polarised) on 4 vCPUs (Intel Xeon), summing to 11 min.", "r²SCAN+U single point, 18 runs (spin-polarised): from 17 s (40 atoms, 12 k-points, light settings) to 11 min (20 atoms, 150 k-points) on 16 vCPUs, summing to 26 min.", "r²SCAN+U search for the lowest filling of the orbitals, 2 runs (20 atoms, 8 k-points, spin-polarised, light settings): 26 to 68 s each on 4 vCPUs (Intel Xeon).", "r²SCAN+U relaxation, 3 runs (spin-polarised): from 2.4 min (20 atoms, 36 k-points, 7 steps) to 5.3 min (40 atoms, 18 k-points, 8 steps) on 16 vCPUs (Intel Xeon), summing to 13 min.", "r²SCAN+U single point with band energies, 4 runs (20 atoms, spin-polarised): from 38 s (24 k-points, bands at 15 k-points) to 2.5 min (160 k-points, bands at 97 k-points) on 16 vCPUs (Intel Xeon), summing to 5.0 min.", "r²SCAN+U+SOC single point with band energies (20 atoms, 24 k-points, bands at 15 k-points): 3.1 min on 16 vCPUs (Intel Xeon).", "Together these used 13 vCPU-hours."]}}